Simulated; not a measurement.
{"formula": "Mo3Mn", "space_group": "Pm-3n", "property": "optical response and colour of a metal", "method": {"name": "r²SCAN", "program": "dft", "known_error": "In our tests on 21 metals, its reflectance near 633 nm missed the measured one by 4 percentage points in the median, but by 19 to 28 in copper, TiN and AuAl₂, and in an earlier test by 38 in VN."}, "notes": ["The spectrum is that of independent particles, without local fields or spin–orbit coupling. The free electrons' damping isn't calculated, but taken as 0.1 eV. The transitions between bands are smeared by 0.1 eV, and their lifetimes, which would smooth peaks and dips, are left out.", "A reflectance is a flat surface's at normal incidence, and the colour is that of its mirror reflection in daylight. They and ε are means over polarisations. The film is free-standing and has that mean ε, and the sunlight is AM1.5G. The sphere is far smaller than the wavelength, and a value for a range is a mean over photon energy.", "These are the figures of the magnetic order that is given, and can change much with that order. The plasma energy and colour can be far off if the moments are false.", "The lowest plasmon is taken as the first energy at which ε₁ rises through zero with an ε₂ under 2, or under 5 if that zero is sharp. The strongest peak of energy loss can lie far higher. Over 8 eV ε₁ often grazes zero, so the plasmon can be many eV wide, and another zero could have counted. Its energy hasn't been tested against measurement.", "The remaining notes are on the crystal's structure and ground state.", "r²SCAN can give a metal moments that are too large, or that the real one lacks, and can choose the wrong order."], "structure": {"cell": {"a": 4.932}, "sites": [["Mo", "6c", 0.25, 0, 0.5], ["Mn", "2a", 0, 0, 0]], "relaxed_in": "r²SCAN", "starting_structure": "a calculated one from the Alexandria database"}, "values": {"unscreened_plasma_energy_of_free_electrons_eV": 2.47, "lowest_plasmon_eV": 11.07, "interband_onset_eV": null, "reflectance_percent": {"450 nm": 62, "550 nm": 64, "633 nm": 67, "650 nm": 67}, "permittivity_at_633_nm": {"ε1": -8.6, "ε2": 37}, "interband_ε2": {"0.5 eV": 142, "0.75 eV": 96, "1 eV": 78, "1.25 eV": 63, "1.5 eV": 50, "2 eV": 36, "3 eV": 22, "5 eV": 17}, "plasmonic_quality_−ε1/ε2_at_633_nm": 0.23, "colour_CIELAB": {"L*": 84, "a*": 1, "b*": 2, "C*": 3}, "sunlight_absorbed_by_an_opaque_piece_percent": 32, "daylight_through_a_10_nm_film_percent": 12, "absorption_of_a_small_sphere_in_water_um2_per_um3": {"400 to 700 nm": 9.4, "700 to 1350 nm": 2.6}, "mean_interband_ε2_from_800_to_2500_nm": 80}, "ground_state": {"method": "r²SCAN", "program": "dft", "energy_above_hull_meV_per_atom": 64, "magnetic_order": "antiferromagnetic"}, "notes_on_the_results": {"notes": ["With the transitions between bands, the lowest plasmon lies at 11.07 eV, where the mean ε₁ rises through zero and ε₂, with the free electrons' part, is 1.3.", "The mean ε₂ of the transitions between bands is already over 1 at 0.3 eV, the lowest energy that is looked at, so no onset is given. A clear window, in which it stays under 1 just above the plasmon, is looked for only where the plasmon lies under 5 eV.", "The absorption of a small sphere of it in water has no strong, clear peak between 0.5 and 5 eV, but rises to 31 μm² per μm³ by 5 eV. The sphere's plasmon needs ε₁ near −3.5 and a small ε₂."]}, "run_times": {"this_property": ["r²SCAN single point with independent-particle optics (16 atoms, 432 k-points, 268 bands, k·p interpolation between the k-points, spin-polarised): 1.7 min on 16 vCPUs (AMD EPYC)."]}}